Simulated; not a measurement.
{"formula": "Hf2TiPt4Sb4", "space_group": "I-42m", "property": "band gap under pressure", "method": {"name": "r²SCAN, from cells of slightly less and more volume with the shape and atoms relaxed, at 0 K", "program": "dft", "known_error": "In our tests of r²SCAN on nine mostly stiff crystals without moments, the gap's dE/d ln V was on average 1.0 eV from the measured one and its dE/dP 7 meV per GPa, though a soft crystal's error per GPa can be many times that."}, "notes": ["The slopes leave out spin–orbit coupling, which can change them."], "caution": "The crystal's structure or ground state is in some doubt; see the notes after the results.", "structure": {"cell": {"a": 6.305, "c": 12.387}, "sites": [["Hf", "4d", 0, 0.5, 0.25], ["Ti", "2a", 0, 0, 0], ["Pt", "8i", 0.2299, 0.2299, 0.1284], ["Sb", "4c", 0, 0.5, 0], ["Sb", "4e", 0, 0, 0.2685]], "relaxed_in": "r²SCAN", "starting_structure": "a calculated one from the Open Quantum Materials Database"}, "values": {"gap_slope_with_pressure_meV_per_GPa": 16.9, "gap_slope_with_log_volume_eV": -2.18, "least_direct_gap_slope_with_log_volume_eV": -1.24, "hydrostatic_bulk_modulus_GPa": 129}, "ground_state": {"method": "r²SCAN", "program": "dft", "energy_above_hull_meV_per_atom": 4, "band_gap_eV": 0.91, "band_gap_with_spin_orbit_eV": 0.94, "magnetic_order": "none"}, "notes_on_the_results": {"notes": ["With 2% less and more volume (steps of 0.02 in ln V), and the shape and atoms relaxed, the pressure changes by +2.72 and −2.46 GPa, which is a bulk modulus of 129 GPa. Each 1% of volume changes a by 0.34% and c by 0.33%.", "The r²SCAN gap changes by +43 meV when squeezed and by −44 meV when stretched, so dE/d ln V is −2.18 eV and dE/dP is 16.9 meV per GPa.", "The least direct gap changes by +25 meV when squeezed and by −25 meV when stretched, so its dE/d ln V is −1.24 eV and its dE/dP is 9.6 meV per GPa.", "The remaining notes are on the crystal's structure and ground state.", "Without spin–orbit coupling, a narrow gap in r²SCAN of a compound of Sb, Te, Hg or Tl can be too wide as well as too narrow."]}, "run_times": {"this_property": ["r²SCAN relaxation in a fixed cell, 5 runs (11 atoms, 147 k-points): from 12 s (2 steps) to 26 s (4 steps) on 16 vCPUs (AMD EPYC), summing to 90 s.", "r²SCAN single point with band energies, 3 runs (11 atoms, 36 k-points, bands at 33 k-points): 25 to 27 s each on 4 vCPUs (AMD EPYC), summing to 78 s.", "Together these used 29 vCPU-minutes."]}}